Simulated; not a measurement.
{"property": "capture of carriers at a defect's level", "host": "α-quartz SiO₂", "formula": "SiO2", "space_group": "P3_221", "defect": "Ge on a site of Si next to an interstitial Na", "symbol": "Ge_Si–Na_i", "level": "(+1/0)", "method": "Every value is calculated by DFT, and not measured, in our plane-wave PAW DFT code. Each is under its method's name: the screened hybrid HSE06; DD-r²SCAN, which is r²SCAN with a share of 1/ε∞ = 0.417 of unscreened exact exchange; the middle-range hybrid HISS; or plain r²SCAN, whose gap is too narrow. The cell has 144 sites, on r²SCAN's lattice, with one mean-value k-point and smooth cutoffs centred on 510 eV (HSE06 and HISS) and 540 eV (DD-r²SCAN and r²SCAN). Each charge's start came from a search of many sites, shapes and spins in r²SCAN and HSE06, on an earlier build. HSE06 relaxed those starts. To find two states that a downhill path joins, one charge's structure is then given the other charge and relaxed. Each method relaxed both states at those spins, and followed each along the line through the minima, with closed shells kept unpolarised. Lower electronic states were searched for at both minima's structures, and not at the other points. The points take a looser SCF tolerance than the default, which moved a test's energy by under 0.2 meV. Where the carrier leaves its orbital on the defect, the difference of the two curves is extended as a straight line. Levels have Kumagai and Oba's correction (Phys. Rev. B 89, 195205), and count from that method's own band edges. The ions beyond the cell are added, as a second vibration that a point charge displaces, to the relaxation energies, Huang–Rhys factors, light, barriers and cross-sections. Cross-sections follow Alkauskas, Yan and Van de Walle (Phys. Rev. B 90, 075202), on each method's anharmonic curves. All take HSE06's electron–phonon coupling with the bands within 26 meV of the edge, uncorrected for the cell's charge, and a point charge's Sommerfeld factor at HSE06's harmonic mean mass. That analysis is by our own code. There is no spin–orbit coupling, dispersion term, vibrational entropy or narrowing of the gap by vibrations.", "lab_check": {"result": "This kind missed most of the marks that were set before it was compared with measurements. Only its levels passed. The figures are HSE06's, mostly for Si, Ge and GaN, and no gate oxide or silicon nitride was checked.", "levels": "Passed in HSE06 and DD-r²SCAN, and missed in the other two. 55 of 57 were found, and missed by 0.13 eV on average (10% of the gap), and by up to 0.67. DD-r²SCAN's missed by 0.13, HISS's by 0.18 and r²SCAN's by 0.28. Differences within a host missed by 0.14 eV, which is 90% of their mean size, though those over 0.2 eV had the right sign in 93% of pairs. The only three in oxides (Ga₂O₃ and ZnO) were all about 0.4 eV too shallow (34 to 71% of their depth). HSE06's gaps of GaN and AlN are 8% too narrow, and the other hybrids' 5 to 16% too wide. Oxides' gaps may be further off.", "relaxation_energies": "Missed. 20 were too large by 0.17 eV on average (53% of the measured mean), as an offset and not a factor, and the other hybrids' were larger still. In GaN about 0.07 eV of that comes from how the measured ones are defined. Changes within a host were good to 28%, and those over 0.1 eV had the right sign in 96% of pairs. Ten phonon energies were 37% too low, largely as they leave out the ions beyond the cell.", "light": "Missed. All 16 energies were too low, by 0.45 eV on average (17%; DD-r²SCAN's missed by 12% and HISS's by 11%) and by up to 1.3 in ZnO, though changes over 0.2 eV within a host all had the right sign. Ten widths in GaN were within 11% on average, but their order was unreliable.", "cross_sections": "Missed badly. 30 of 44 got a value. The 16 that release under three times their relaxation energy were off by a median factor of 10, and by up to 10⁵. The other 14 were off by a median factor of about 6,000, and by up to 10¹⁰ or more, nearly all too low, as were all 7 at attractive centres.", "barriers": "Missed. The cross-sections' own had a value for only 11, which missed by 0.02 eV on average, or as much as their size. Of the 16 classical barriers on the curves, 8 were under 0.1 eV, and the rest were 0.12 to 2.3 eV. So a high barrier or a small cross-section here doesn't show that the real capture is slow."}, "known_error": "A random sample, of 69 levels of 25 defects, was repeated in HSE06 in a cell about twice as large, at one k-point. In gaps over 2 eV the levels moved by 0.3% of the gap on average, the relaxation energies by 1.5% of their mean and the barriers by 5% of theirs. In narrower gaps those were 1.3%, 7% and 27%, the last mostly in a few cases. Cross-sections typically moved under twofold, but at worst by over 10⁵ (in Ge). By the later, fuller set of those repeats, about one in nine distances between the minima, and one in seven Huang–Rhys factors, moved by 10% or more. Searching 26 crossings in all coordinates changed their barriers by about 20% of their mean, and lowered 5 by over 0.1 eV. In a small cell, VASP's HSE06 repeated 172 sums of the two relaxation energies to 0.3% of their mean in the wider gaps, and to 0.5% in the narrower. In one more it ended in another electronic state, and was 55% higher. A barrier that rests on an extended curve is rough. Searching 61 defects again, with three times the random moves, found a lower state at 7 of their 183 stable charges (4%).", "definitions": "Q is the mass-weighted distance along the straight line from the higher charge's minimum (x = 0) to the lower's (x = 1). A charge's relaxation energy is its energy at the other's structure above its own minimum. Its phonon energy is from the cell's curvature along Q about that minimum, and its Huang–Rhys factor counts the phonons in its relaxation. A barrier on the curves is the least classical energy at which the two states meet, with the carrier at its band's edge. Tunnelling or a crossing off the line can make a real activation energy far lower, and a repulsive centre's field adds to it. Marcus's is (released − λ)²/4λ, for the mean relaxation energy λ, where the two are within twofold. A capture is inverted if it releases more than the final charge's relaxation energy. Light's energies are vertical ones, between the level and that band's edge. They're given where they lie in the gap and both charges keep the carrier on the defect, and don't show that it glows. A width is at half height, for a Gaussian. It takes one vibration along the line for all those in the cell, and so is narrower than they would give wherever soft and stiff ones both take part. A cross-section is for direct capture by many phonons alone, into one final structure, and is the coefficient over √(3kT/m), with the density-of-states mass. It leaves out capture through excited or hydrogen-like states, other vibrations, Auger capture and light, so a real one can be far larger. The carrier is taken to be in its band, though many oxides trap holes by themselves. A host's atom between the sites, with an empty site beside it, has sometimes just swung aside by about 1 Å, with its bonds whole. A small v is a vacancy.", "notes_with_values_in_HSE06_unless_they_name_another_method": ["Some of these results are doubtful; see the notes after them."], "band_gap_eV": {"HSE06": 7.82, "DD-r²SCAN": 10.58, "HISS": 8.97, "r²SCAN": 6.61}, "level_above_valence_band_eV": {"HSE06": 6.08, "DD-r²SCAN": 7.98, "HISS": 7.02, "r²SCAN": 5.04}, "distance_between_the_minima_u½Å": {"HSE06": 5.01, "DD-r²SCAN": 5.42, "HISS": 5.37, "r²SCAN": 5.01}, "longest_move_of_an_atom_Å": {"HSE06": 0.45, "DD-r²SCAN": 0.48, "HISS": 0.48, "r²SCAN": 0.45}, "part_of_each_relaxation_energy_from_ions_beyond_the_cell_eV": 0.33, "states": [{"charge": 1, "net_spin_μB": 0, "structure_in_HSE06": "One Ge lies on a 4-fold site of Si, with 4 O at 1.71 to 1.75 Å. One Na lies between the sites, with 6 O at 2.17 to 2.51 Å and 1 Si at 2.79 Å. Those two atoms are 3.35 Å apart.", "relaxation_energy_eV": {"HSE06": 2.55, "DD-r²SCAN": 2.85, "HISS": 2.8, "r²SCAN": 2.44}, "phonon_energy_meV": {"HSE06": 27, "DD-r²SCAN": 26, "HISS": 27, "r²SCAN": 27}, "Huang_Rhys_factor": {"HSE06": 85.0, "DD-r²SCAN": 98.0, "HISS": 96.0, "r²SCAN": 82.0}}, {"charge": 0, "net_spin_μB": 1, "structure_in_HSE06": "One Ge lies on a 4-fold site of Si, with 4 O at 1.80 to 1.94 Å. One Na lies between the sites, with 6 O at 2.18 to 2.49 Å and 1 Si at 2.79 Å. Those two atoms are 3.64 Å apart.", "relaxation_is_a_rough_one_from_an_extended_curve_in": "HSE06, DD-r²SCAN, HISS and r²SCAN", "relaxation_energy_eV": {"HSE06": 2.49, "DD-r²SCAN": 2.86, "HISS": 2.92, "r²SCAN": 2.34}, "phonon_energy_meV": {"HSE06": 30, "DD-r²SCAN": 30, "HISS": 30, "r²SCAN": 29}, "Huang_Rhys_factor": {"HSE06": 76.0, "DD-r²SCAN": 86.0, "HISS": 90.0, "r²SCAN": 72.0}}], "electron_capture": {"reaction": "Ge_Si–Na_i(+1) + e⁻ → Ge_Si–Na_i(0)", "centre": "attractive", "energy_released_eV": {"HSE06": 1.74, "DD-r²SCAN": 2.6, "HISS": 1.96, "r²SCAN": 1.56}, "barrier_rests_on_an_extended_curve_in": "HSE06, DD-r²SCAN, HISS and r²SCAN", "barrier_on_the_curves_eV": {"HSE06": 0.06, "DD-r²SCAN": 0.01, "HISS": 0.08, "r²SCAN": 0.07}, "Marcus's_barrier_eV": {"HSE06": 0.06, "DD-r²SCAN": 0.01, "HISS": 0.07, "r²SCAN": 0.07}, "absorbed_light_that_frees_the_carrier_eV": {"HSE06": 4.29, "DD-r²SCAN": 5.44, "HISS": 4.76, "r²SCAN": 4.01}, "doubts_on_the_cross_section": "A value over 8.7e-14 cm² passes what s-wave scattering allows at 300 K, so it only shows that the capture is very fast.", "direct_multiphonon_cross_section_at_300_K_cm²": {"HSE06": 1e-12, "DD-r²SCAN": 6.9e-12, "HISS": 4.4e-13, "r²SCAN": 7.4e-13}, "its_range_among_the_hybrids_in_decades": 1.2, "in_HSE06": {"coupling_eV_per_u½Å": 0.11, "coupling_taken_at": "Ge_Si–Na_i(0)", "Sommerfeld_factor_at_300_K": 25.0, "coefficient_at_300_K_cm³_per_s": 1.7e-05, "cross_section_cm²": {"150 K": 1.1e-12, "450 K": 9.1e-13}, "its_activation_energy_near_300_K_eV": 0.0}}, "hole_capture": {"reaction": "Ge_Si–Na_i(0) + h⁺ → Ge_Si–Na_i(+1)", "centre": "neutral", "energy_released_eV": {"HSE06": 6.08, "DD-r²SCAN": 7.98, "HISS": 7.02, "r²SCAN": 5.04}, "barrier_on_the_curves_eV": {"DD-r²SCAN": "over 2.5", "HISS": "over 2.5"}, "Marcus's_barrier_eV": {"HSE06": 1.26, "DD-r²SCAN": 2.31, "HISS": 1.51, "r²SCAN": 0.74}, "emitted_light_eV": {"HSE06": 3.53, "DD-r²SCAN": 5.14, "HISS": 4.21, "r²SCAN": 2.6}, "its_width_at_0_K_eV": {"HSE06": 0.72, "DD-r²SCAN": 0.74, "HISS": 0.74, "r²SCAN": 0.7}, "direct_multiphonon_cross_section_at_300_K_cm²": {"HSE06": "under 1e-24", "DD-r²SCAN": "under 1e-24", "HISS": "under 1e-24", "r²SCAN": 3e-24}, "in_HSE06": {"coupling_eV_per_u½Å": 0.017, "coupling_taken_at": "Ge_Si–Na_i(0)", "Sommerfeld_factor_at_300_K": 1.0}}, "agreement_between_methods": {"the_level_lies": {"in the gap's upper half": "HSE06, DD-r²SCAN, HISS and r²SCAN"}, "the_lower_barrier_on_the_curves_is": {"the electron's": "HSE06, DD-r²SCAN, HISS and r²SCAN"}, "the_electron's_capture_is": {"not inverted": "HSE06, DD-r²SCAN, HISS and r²SCAN"}, "the_hole's_capture_is": {"inverted": "HSE06, DD-r²SCAN, HISS and r²SCAN"}, "range_of_λ_among_the_hybrids_as_percent_of_its_mean": 13}, "atoms_in_HSE06": {"orbital_that_takes_the_carrier": "By Löwdin's projections at x = 0.5 and one k-point, which can make like atoms differ, it has 46% on Ge1 (mostly s), 14% on O1 (mostly p) and 12% on O4 (mostly p), and 2% on the half of the atoms that is furthest from the defect.", "bonds_and_near_distances_that_change_most_Å_from_+1_to_0": ["O4–Na1 2.381 → 2.178", "O4–Ge1 1.752 → 1.945", "O1–Ge1 1.715 → 1.894", "O6–Na1 2.372 → 2.490", "O5–Na1 2.187 → 2.290", "O7–Na1 2.388 → 2.294"], "columns": "atom | place at x = 0, in Å from the defect's middle | move to x = 1, in Å | moments at x = 0 and 1, in μB | Bader charges likewise", "nearest_atoms": ["Ge1 | -0.54 -0.94 1.28 | -0.18 0.15 0.08 | 0.00 0.44 | 2.64 2.00", "Na1 | 0.54 0.94 -1.28 | 0.03 0.05 -0.27 | 0.00 0.01 | 0.88 0.88", "O1 | -1.55 -1.48 2.56 | 0.05 -0.37 0.17 | 0.00 0.19 | -1.48 -1.49", "O2 | 1.04 -0.61 1.88 | -0.04 -0.01 -0.02 | 0.00 0.04 | -1.49 -1.52", "O3 | -0.46 -2.10 0.00 | -0.05 0.06 0.07 | 0.00 0.03 | -1.50 -1.54", "O4 | -1.04 0.52 0.45 | 0.25 0.19 -0.32 | 0.00 0.16 | -1.51 -1.54", "O5 | -1.40 1.84 -1.72 | -0.08 0.08 -0.25 | 0.00 0.01 | -1.68 -1.68", "O7 | 0.74 2.70 -2.88 | 0.01 0.14 -0.01 | 0.00 0.00 | -1.68 -1.68"]}, "curves_in_HSE06": {"columns": "x | Q in u½Å | the cell's energy in eV above its own minimum, of Ge_Si–Na_i(+1) | of Ge_Si–Na_i(0). Brackets mark a point that the curve leaves out, as one charge's electrons are changing their state there or before it, and a dash one that wasn't obtained.", "points": ["-1.05 | -5.24 | 2.652 | (4.014)", "-0.79 | -3.96 | 1.427 | (2.844)", "-0.52 | -2.62 | 0.606 | (2.053)", "-0.25 | -1.26 | 0.138 | (1.574)", "0.00 | 0.00 | 0.000 | (1.333)", "0.25 | 1.25 | 0.138 | (1.062)", "0.50 | 2.51 | 0.557 | 0.586", "0.75 | 3.76 | 1.255 | 0.160", "1.00 | 5.01 | 2.214 | 0.000", "1.24 | 6.20 | 3.330 | 0.149", "1.48 | 7.40 | 4.629 | 0.591", "1.74 | 8.72 | 6.200 | 1.380", "2.03 | 10.20 | 8.059 | 2.569"]}, "host_crystal": {"primitive_cell_Å": ["4.9192 0.0000 0.0000", "-2.4596 4.2602 0.0000", "0.0000 0.0000 5.4160"], "supercell_matrix": [[-2, 1, 0], [-2, -3, 0], [2, 1, 2]], "nearest_image_Å": 13, "means_over_directions_in_r²SCAN": {"optical_permittivity": 2.4, "static_permittivity": 4.5, "mean_longitudinal_optical_phonon_meV": 124}, "masses_of_one_band_and_valley_in_HSE06": {"electron": {"density_of_states": 0.49, "harmonic_mean": 0.49}, "hole": {"density_of_states": 4.2, "harmonic_mean": 3.0}}}, "notes_on_the_results": {"notes_with_values_in_HSE06_unless_they_name_another_method": ["This Ge_Si–Na_i(0) lies 0.25 eV above the lowest that was found at that charge, and so is metastable. The level between the two charges' lowest states is at 5.83 eV from the valence band's edge.", "Ge_Si–Na_i(0) is never the lowest charge (a negative U), by at least 0.40 eV: +1 and -1 are equal at 5.42 eV from the valence band's edge.", "In HSE06, DD-r²SCAN and HISS the carrier changes its orbital on the defect between the minima. The curves keep to one orbital, so barriers beyond that change are less sure.", "A level that involves a strongly relaxed state can depend on the cell. "]}, "run_times": ["HSE06 relaxation and search for lower electronic states in our DFT code, 4 runs (145 atoms): 17 to 26 s each on one H100.", "HSE06 in our DFT code: both charges' relaxations, the points of both curves, and the searches for lower electronic states (145 atoms): 182 s on one H100.", "HSE06 relaxation of the perfect supercell, and band edges in the primitive cell, in our DFT code (144 atoms): 15 s on one H200.", "HSE06 electron–phonon couplings with the band edges in our DFT code (145 atoms): 127 s on one H100.", "DD-r²SCAN in our DFT code: both charges' relaxations, the points of both curves, and the searches for lower electronic states (145 atoms): 201 s on one H100.", "DD-r²SCAN relaxation of the perfect supercell, and band edges in the primitive cell, in our DFT code (144 atoms): 14 s on one H200.", "HISS in our DFT code: both charges' relaxations, the points of both curves, and the searches for lower electronic states (145 atoms): 198 s on one H100.", "HISS relaxation of the perfect supercell, and band edges in the primitive cell, in our DFT code (144 atoms): 24 s on one H200.", "r²SCAN in our DFT code: both charges' relaxations, the points of both curves, and the searches for lower electronic states (145 atoms): 560 s on 32 vCPUs (AMD EPYC 9755).", "r²SCAN relaxation of the perfect supercell, and band edges in the primitive cell, in our DFT code (144 atoms): 10 s on 32 vCPUs (AMD EPYC)."]}